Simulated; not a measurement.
{"series": "2 H at the O vacancy of bixbyite In₂O₃ in a stack of amorphous Al₂O₃ on bixbyite In₂O₃(001), by its depth at interface 1, bixbyite In₂O₃(001) under amorphous Al₂O₃", "what_changes": "its depth, and with it the local bonds and strain, which differ from site to site", "about": "These values are gathered from the members' own records, and the series may have further members that aren't given here. A pair of members is compared in the methods that have both. The methods disagree on it if two put it in opposite orders, each by more than any stated margin, and it's otherwise too close to tell if one is within that margin. Signs are counted likewise. A percentage is null where the mean size is within the margin. Agreement between methods doesn't show that they're right.", "quantities": [{"quantity": "the binding energy against the free atoms or radicals, in eV, with the Fermi level at mid-gap in bixbyite In₂O₃", "methods_and_checks": ["Plane-wave PAW DFT, with waves that fade out about a cutoff of 510 eV and end at 561, the one k-point (¼, ¼, ¼) and 0.01 eV of Gaussian smearing. The meta-GGA r²SCAN and the screened hybrid HSE06 each relaxed all the atoms, at a fixed lattice. The learned potential PET-MAD proposed the forms. Each defect is in its lowest held charge, and a group such as OH is whole unless a note says otherwise. A layer's band edges are calculated apart, in the same functional on a k-mesh, and lined up by the potential at its inner atoms. They are the bulk material's, and lack a thin layer's confinement, though a monolayer's are those of the lone sheet. A crystal's have r²SCAN's shift from spin–orbit coupling, which nothing else has, and a glass's lie in the tails of its bands. Against 10 measured activation energies of H₂'s reaction with dangling bonds and of the H's loss, with zero-point terms, HSE06 was 0.35 eV off on average (16% of their size). That missed our marks, but beat predicting no change between like cases. The others' mean misses were: HISS 0.36 eV (17%), r²SCAN 0.39 eV (18%). At the Si and Ge of a channel, its barriers counted from H₂ in the gas were on average 0.33 eV too low (21%), and its energies to free an H atom 0.48 eV too high (18%). Some of the measured barriers count from H₂ dissolved in the oxide, which could move that first error by 0.1 eV (6%) either way. Those are all in Si, SiGe, SiC or SiO₂, and no other material's, passivant's or step's energy was checked. r²SCAN's anharmonic X–H stretches were on average 2.6% from 12 measured ones, some of them on free surfaces. That failed our check, as it did no better between like cases than predicting no change. Against 10 measured levels of dangling bonds at Si and SiC under SiO₂, HSE06 was 0.58 eV off on average (28% of the gap). That failed our check, as it did no better between like cases than predicting no change. On Si its +1/0 levels were on average 0.31 eV too low (28%), and its 0/−1 levels 0.13 eV too high (12%). On SiC those of a C adatom over a second-layer C, which may not be the measured centre, were 2.01 eV too high (62%). Against 46 measured levels of main-group defects in bulk crystals, placed in the middle of such stacks' channels, HSE06 gave a value for 43, and was 0.13 eV off on average (7% of the gap). That missed our marks, but beat predicting no change between like cases. Against 24 measured levels of transition metals placed likewise, HSE06 was 0.18 eV off on average (13% of the gap). That passed our check. Against 9 measured levels in insulators, which are less surely assigned, HSE06 gave a value for 7, and was 0.54 eV off on average (8% of the insulator's calculated gap), mostly too low. That missed our marks, but beat predicting no change between like cases. Against 36 measured valence offsets at insulators, HSE06 was 0.73 eV off on average (36% of their size), mostly too low. That missed our marks, but beat predicting no change between like cases. HSE06's isotropic hyperfine couplings were a median of 22% from 9 measured ones. That missed our marks, but beat predicting no change between like cases. On amorphous Al₂O₃ on bixbyite In₂O₃(001): The disorder of so small a cell leaves a built-in field of about 0.5 V/nm in the film, in HSE06, which shifts its levels with depth."], "members": [{"member": "at a depth of 0.0 Å (O172, which was bonded to two In and one Al)", "note": "At mid-gap HSE06 has the charge +2 when bare, and +4 with the passivant. In HSE06's charge +4 the passivant has left the vacancy's neighbours, and bonds only to O115 and O206. That charge's energies and levels are those of the open vacancy with the passivant beside it. In HSE06's charge +3 the passivant has left the vacancy's neighbours, and bonds only to O115 and O206. That charge's energies and levels are those of the open vacancy with the passivant beside it. With the passivant: In r²SCAN charge +4 lies 2.44 eV lower, by its relaxation alone, once the defect has moved to a site nearby, which isn't counted here.", "HSE06": 6.19, "HISS": 6.46, "r²SCAN": 6.07}, {"member": "at a depth of 2.4 Å (O100, which was bonded to four In)", "note": "At mid-gap HSE06 has the charge +2 when bare, and +4 with the passivant. In HSE06's charge +4 the passivant has left the vacancy's neighbours, and bonds only to O101 and O54. That charge's energies and levels are those of the open vacancy with the passivant beside it. In HSE06's charge +3 the passivant has left the vacancy's neighbours, and bonds only to O101 and O54. That charge's energies and levels are those of the open vacancy with the passivant beside it. With the passivant: In r²SCAN charge +4 lies 0.36 eV lower, by its relaxation alone, once the defect has moved to a site nearby, which isn't counted here.", "HSE06": 6.79, "HISS": 7.0}, {"member": "at a depth of 4.7 Å (O83, which was bonded to four In)", "note": "At mid-gap HSE06 has the charge +2 when bare, and +4 with the passivant. In HSE06's charge +4 the passivant has left the vacancy's neighbours, and bonds only to O54 and O88. That charge's energies and levels are those of the open vacancy with the passivant beside it. In HSE06's charge +3 the passivant has left the vacancy's neighbours, and bonds only to O54 and O88. That charge's energies and levels are those of the open vacancy with the passivant beside it.", "HSE06": 6.11, "HISS": 6.4, "r²SCAN": 5.43}, {"member": "at a depth of 7.3 Å (O53, which was bonded to four In)", "note": "At mid-gap HSE06 has the charge +2 when bare, and +4 with the passivant. In HSE06's charge +4 the passivant has left the vacancy's neighbours, and bonds only to O74 and O68. That charge's energies and levels are those of the open vacancy with the passivant beside it. In HSE06's charge +3 the passivant has left the vacancy's neighbours, and bonds only to O74 and O68. That charge's energies and levels are those of the open vacancy with the passivant beside it.", "HSE06": 6.11, "HISS": 6.4, "r²SCAN": 5.49}]}, {"quantity": "the energy that passivation takes up, in eV, with atoms exchanged with their elements and the Fermi level at mid-gap in bixbyite In₂O₃"}, {"quantity": "the level +4/+3 with the passivant, in eV over the valence edge of bixbyite In₂O₃", "methods_and_checks": ["Plane-wave PAW DFT, with waves that fade out about a cutoff of 510 eV and end at 561, the one k-point (¼, ¼, ¼) and 0.01 eV of Gaussian smearing. The meta-GGA r²SCAN and the screened hybrid HSE06 each relaxed all the atoms, at a fixed lattice. The learned potential PET-MAD proposed the forms. Each defect is in its lowest held charge, and a group such as OH is whole unless a note says otherwise. A layer's band edges are calculated apart, in the same functional on a k-mesh, and lined up by the potential at its inner atoms. They are the bulk material's, and lack a thin layer's confinement, though a monolayer's are those of the lone sheet. A crystal's have r²SCAN's shift from spin–orbit coupling, which nothing else has, and a glass's lie in the tails of its bands. Against 10 measured activation energies of H₂'s reaction with dangling bonds and of the H's loss, with zero-point terms, HSE06 was 0.35 eV off on average (16% of their size). That missed our marks, but beat predicting no change between like cases. The others' mean misses were: HISS 0.36 eV (17%), r²SCAN 0.39 eV (18%). At the Si and Ge of a channel, its barriers counted from H₂ in the gas were on average 0.33 eV too low (21%), and its energies to free an H atom 0.48 eV too high (18%). Some of the measured barriers count from H₂ dissolved in the oxide, which could move that first error by 0.1 eV (6%) either way. Those are all in Si, SiGe, SiC or SiO₂, and no other material's, passivant's or step's energy was checked. r²SCAN's anharmonic X–H stretches were on average 2.6% from 12 measured ones, some of them on free surfaces. That failed our check, as it did no better between like cases than predicting no change. Against 10 measured levels of dangling bonds at Si and SiC under SiO₂, HSE06 was 0.58 eV off on average (28% of the gap). That failed our check, as it did no better between like cases than predicting no change. On Si its +1/0 levels were on average 0.31 eV too low (28%), and its 0/−1 levels 0.13 eV too high (12%). On SiC those of a C adatom over a second-layer C, which may not be the measured centre, were 2.01 eV too high (62%). Against 46 measured levels of main-group defects in bulk crystals, placed in the middle of such stacks' channels, HSE06 gave a value for 43, and was 0.13 eV off on average (7% of the gap). That missed our marks, but beat predicting no change between like cases. Against 24 measured levels of transition metals placed likewise, HSE06 was 0.18 eV off on average (13% of the gap). That passed our check. Against 9 measured levels in insulators, which are less surely assigned, HSE06 gave a value for 7, and was 0.54 eV off on average (8% of the insulator's calculated gap), mostly too low. That missed our marks, but beat predicting no change between like cases. Against 36 measured valence offsets at insulators, HSE06 was 0.73 eV off on average (36% of their size), mostly too low. That missed our marks, but beat predicting no change between like cases. HSE06's isotropic hyperfine couplings were a median of 22% from 9 measured ones. That missed our marks, but beat predicting no change between like cases. On amorphous Al₂O₃ on bixbyite In₂O₃(001): The disorder of so small a cell leaves a built-in field of about 0.5 V/nm in the film, in HSE06, which shifts its levels with depth."], "members": [{"member": "at a depth of 0.0 Å (O172, which was bonded to two In and one Al)", "note": "In HSE06 these two charges are never the lowest together. In HSE06's charge +4 the passivant has left the vacancy's neighbours, and bonds only to O115 and O206. That charge's energies and levels are those of the open vacancy with the passivant beside it. In HSE06's charge +3 the passivant has left the vacancy's neighbours, and bonds only to O115 and O206. That charge's energies and levels are those of the open vacancy with the passivant beside it. With the passivant: In r²SCAN charge +4 lies 2.44 eV lower, by its relaxation alone, once the defect has moved to a site nearby, which isn't counted here.", "HSE06": 2.36, "HISS": 2.99, "TASK": 1.73, "r²SCAN": 1.48}, {"member": "at a depth of 2.4 Å (O100, which was bonded to four In)", "note": "In HSE06 these two charges are never the lowest together. In HSE06's charge +4 the passivant has left the vacancy's neighbours, and bonds only to O101 and O54. That charge's energies and levels are those of the open vacancy with the passivant beside it. In HSE06's charge +3 the passivant has left the vacancy's neighbours, and bonds only to O101 and O54. That charge's energies and levels are those of the open vacancy with the passivant beside it. With the passivant: In r²SCAN charge +4 lies 0.36 eV lower, by its relaxation alone, once the defect has moved to a site nearby, which isn't counted here.", "HSE06": 2.56, "r²SCAN": 1.72}, {"member": "at a depth of 4.7 Å (O83, which was bonded to four In)", "note": "In HSE06 these two charges are never the lowest together. In HSE06's charge +4 the passivant has left the vacancy's neighbours, and bonds only to O54 and O88. That charge's energies and levels are those of the open vacancy with the passivant beside it. In HSE06's charge +3 the passivant has left the vacancy's neighbours, and bonds only to O54 and O88. That charge's energies and levels are those of the open vacancy with the passivant beside it.", "HISS": 2.89, "TASK": 1.81, "r²SCAN": 1.26}, {"member": "at a depth of 7.3 Å (O53, which was bonded to four In)", "note": "In HSE06 these two charges are never the lowest together. In HSE06's charge +4 the passivant has left the vacancy's neighbours, and bonds only to O74 and O68. That charge's energies and levels are those of the open vacancy with the passivant beside it. In HSE06's charge +3 the passivant has left the vacancy's neighbours, and bonds only to O74 and O68. That charge's energies and levels are those of the open vacancy with the passivant beside it.", "HSE06": 2.12, "HISS": 2.91, "TASK": 1.8, "r²SCAN": 1.29}]}, {"quantity": "the level +4/+2 with the passivant, in eV over the valence edge of bixbyite In₂O₃", "methods_and_checks": ["Plane-wave PAW DFT, with waves that fade out about a cutoff of 510 eV and end at 561, the one k-point (¼, ¼, ¼) and 0.01 eV of Gaussian smearing. The meta-GGA r²SCAN and the screened hybrid HSE06 each relaxed all the atoms, at a fixed lattice. The learned potential PET-MAD proposed the forms. Each defect is in its lowest held charge, and a group such as OH is whole unless a note says otherwise. A layer's band edges are calculated apart, in the same functional on a k-mesh, and lined up by the potential at its inner atoms. They are the bulk material's, and lack a thin layer's confinement, though a monolayer's are those of the lone sheet. A crystal's have r²SCAN's shift from spin–orbit coupling, which nothing else has, and a glass's lie in the tails of its bands. Against 10 measured activation energies of H₂'s reaction with dangling bonds and of the H's loss, with zero-point terms, HSE06 was 0.35 eV off on average (16% of their size). That missed our marks, but beat predicting no change between like cases. The others' mean misses were: HISS 0.36 eV (17%), r²SCAN 0.39 eV (18%). At the Si and Ge of a channel, its barriers counted from H₂ in the gas were on average 0.33 eV too low (21%), and its energies to free an H atom 0.48 eV too high (18%). Some of the measured barriers count from H₂ dissolved in the oxide, which could move that first error by 0.1 eV (6%) either way. Those are all in Si, SiGe, SiC or SiO₂, and no other material's, passivant's or step's energy was checked. r²SCAN's anharmonic X–H stretches were on average 2.6% from 12 measured ones, some of them on free surfaces. That failed our check, as it did no better between like cases than predicting no change. Against 10 measured levels of dangling bonds at Si and SiC under SiO₂, HSE06 was 0.58 eV off on average (28% of the gap). That failed our check, as it did no better between like cases than predicting no change. On Si its +1/0 levels were on average 0.31 eV too low (28%), and its 0/−1 levels 0.13 eV too high (12%). On SiC those of a C adatom over a second-layer C, which may not be the measured centre, were 2.01 eV too high (62%). Against 46 measured levels of main-group defects in bulk crystals, placed in the middle of such stacks' channels, HSE06 gave a value for 43, and was 0.13 eV off on average (7% of the gap). That missed our marks, but beat predicting no change between like cases. Against 24 measured levels of transition metals placed likewise, HSE06 was 0.18 eV off on average (13% of the gap). That passed our check. Against 9 measured levels in insulators, which are less surely assigned, HSE06 gave a value for 7, and was 0.54 eV off on average (8% of the insulator's calculated gap), mostly too low. That missed our marks, but beat predicting no change between like cases. Against 36 measured valence offsets at insulators, HSE06 was 0.73 eV off on average (36% of their size), mostly too low. That missed our marks, but beat predicting no change between like cases. HSE06's isotropic hyperfine couplings were a median of 22% from 9 measured ones. That missed our marks, but beat predicting no change between like cases. On amorphous Al₂O₃ on bixbyite In₂O₃(001): The disorder of so small a cell leaves a built-in field of about 0.5 V/nm in the film, in HSE06, which shifts its levels with depth."], "members": [{"member": "at a depth of 0.0 Å (O172, which was bonded to two In and one Al)", "note": "In HSE06's charge +4 the passivant has left the vacancy's neighbours, and bonds only to O115 and O206. That charge's energies and levels are those of the open vacancy with the passivant beside it. In HSE06's charge +3 the passivant has left the vacancy's neighbours, and bonds only to O115 and O206. That charge's energies and levels are those of the open vacancy with the passivant beside it. With the passivant: In r²SCAN charge +4 lies 2.44 eV lower, by its relaxation alone, once the defect has moved to a site nearby, which isn't counted here.", "HSE06": 1.45, "HISS": 2.02, "TASK": 0.35, "r²SCAN": 0.57}, {"member": "at a depth of 2.4 Å (O100, which was bonded to four In)", "note": "In HSE06's charge +4 the passivant has left the vacancy's neighbours, and bonds only to O101 and O54. That charge's energies and levels are those of the open vacancy with the passivant beside it. In HSE06's charge +3 the passivant has left the vacancy's neighbours, and bonds only to O101 and O54. That charge's energies and levels are those of the open vacancy with the passivant beside it. With the passivant: In r²SCAN charge +4 lies 0.36 eV lower, by its relaxation alone, once the defect has moved to a site nearby, which isn't counted here.", "HSE06": 2.08, "HISS": 2.55, "TASK": 1.26, "r²SCAN": 1.24}, {"member": "at a depth of 4.7 Å (O83, which was bonded to four In)", "note": "In HSE06's charge +4 the passivant has left the vacancy's neighbours, and bonds only to O54 and O88. That charge's energies and levels are those of the open vacancy with the passivant beside it. In HSE06's charge +3 the passivant has left the vacancy's neighbours, and bonds only to O54 and O88. That charge's energies and levels are those of the open vacancy with the passivant beside it.", "HSE06": 1.84, "HISS": 2.43, "TASK": 1.0, "r²SCAN": 0.96}, {"member": "at a depth of 7.3 Å (O53, which was bonded to four In)", "note": "In HSE06's charge +4 the passivant has left the vacancy's neighbours, and bonds only to O74 and O68. That charge's energies and levels are those of the open vacancy with the passivant beside it. In HSE06's charge +3 the passivant has left the vacancy's neighbours, and bonds only to O74 and O68. That charge's energies and levels are those of the open vacancy with the passivant beside it.", "HSE06": 1.81, "HISS": 2.41, "TASK": 1.04, "r²SCAN": 0.99}], "agreement": {"margin": 0.05, "HISS against HSE06": {"on_each_member's_sign": {"agree": 4, "disagree": 0}, "on_each_pair's_order": {"agree": 5, "disagree": 0, "too_close_to_tell": 1}, "mean_difference": 0.557, "mean_absolute_difference_as_percent_of_the_mean_size": 31.1, "mean_absolute_difference_in_changes_between_members_as_percent_of_their_mean_size": 21.4}, "TASK against HSE06": {"on_each_member's_sign": {"agree": 4, "disagree": 0}, "on_each_pair's_order": {"agree": 5, "disagree": 0, "too_close_to_tell": 1}, "mean_difference": -0.883, "mean_absolute_difference_as_percent_of_the_mean_size": 49.2, "mean_absolute_difference_in_changes_between_members_as_percent_of_their_mean_size": 52.6}, "r²SCAN against HSE06": {"on_each_member's_sign": {"agree": 4, "disagree": 0}, "on_each_pair's_order": {"agree": 5, "disagree": 0, "too_close_to_tell": 1}, "mean_difference": -0.855, "mean_absolute_difference_as_percent_of_the_mean_size": 47.6, "mean_absolute_difference_in_changes_between_members_as_percent_of_their_mean_size": 11.5}}}, {"quantity": "the level +3/+2 with the passivant, in eV over the valence edge of bixbyite In₂O₃", "methods_and_checks": ["Plane-wave PAW DFT, with waves that fade out about a cutoff of 510 eV and end at 561, the one k-point (¼, ¼, ¼) and 0.01 eV of Gaussian smearing. The meta-GGA r²SCAN and the screened hybrid HSE06 each relaxed all the atoms, at a fixed lattice. The learned potential PET-MAD proposed the forms. Each defect is in its lowest held charge, and a group such as OH is whole unless a note says otherwise. A layer's band edges are calculated apart, in the same functional on a k-mesh, and lined up by the potential at its inner atoms. They are the bulk material's, and lack a thin layer's confinement, though a monolayer's are those of the lone sheet. A crystal's have r²SCAN's shift from spin–orbit coupling, which nothing else has, and a glass's lie in the tails of its bands. Against 10 measured activation energies of H₂'s reaction with dangling bonds and of the H's loss, with zero-point terms, HSE06 was 0.35 eV off on average (16% of their size). That missed our marks, but beat predicting no change between like cases. The others' mean misses were: HISS 0.36 eV (17%), r²SCAN 0.39 eV (18%). At the Si and Ge of a channel, its barriers counted from H₂ in the gas were on average 0.33 eV too low (21%), and its energies to free an H atom 0.48 eV too high (18%). Some of the measured barriers count from H₂ dissolved in the oxide, which could move that first error by 0.1 eV (6%) either way. Those are all in Si, SiGe, SiC or SiO₂, and no other material's, passivant's or step's energy was checked. r²SCAN's anharmonic X–H stretches were on average 2.6% from 12 measured ones, some of them on free surfaces. That failed our check, as it did no better between like cases than predicting no change. Against 10 measured levels of dangling bonds at Si and SiC under SiO₂, HSE06 was 0.58 eV off on average (28% of the gap). That failed our check, as it did no better between like cases than predicting no change. On Si its +1/0 levels were on average 0.31 eV too low (28%), and its 0/−1 levels 0.13 eV too high (12%). On SiC those of a C adatom over a second-layer C, which may not be the measured centre, were 2.01 eV too high (62%). Against 46 measured levels of main-group defects in bulk crystals, placed in the middle of such stacks' channels, HSE06 gave a value for 43, and was 0.13 eV off on average (7% of the gap). That missed our marks, but beat predicting no change between like cases. Against 24 measured levels of transition metals placed likewise, HSE06 was 0.18 eV off on average (13% of the gap). That passed our check. Against 9 measured levels in insulators, which are less surely assigned, HSE06 gave a value for 7, and was 0.54 eV off on average (8% of the insulator's calculated gap), mostly too low. That missed our marks, but beat predicting no change between like cases. Against 36 measured valence offsets at insulators, HSE06 was 0.73 eV off on average (36% of their size), mostly too low. That missed our marks, but beat predicting no change between like cases. HSE06's isotropic hyperfine couplings were a median of 22% from 9 measured ones. That missed our marks, but beat predicting no change between like cases. On amorphous Al₂O₃ on bixbyite In₂O₃(001): The disorder of so small a cell leaves a built-in field of about 0.5 V/nm in the film, in HSE06, which shifts its levels with depth."], "members": [{"member": "at a depth of 0.0 Å (O172, which was bonded to two In and one Al)", "note": "In HSE06 these two charges are never the lowest together. In HSE06's charge +4 the passivant has left the vacancy's neighbours, and bonds only to O115 and O206. That charge's energies and levels are those of the open vacancy with the passivant beside it. In HSE06's charge +3 the passivant has left the vacancy's neighbours, and bonds only to O115 and O206. That charge's energies and levels are those of the open vacancy with the passivant beside it. With the passivant: In r²SCAN charge +4 lies 2.44 eV lower, by its relaxation alone, once the defect has moved to a site nearby, which isn't counted here.", "HSE06": 0.55, "HISS": 1.06, "TASK": -1.04, "r²SCAN": -0.34}, {"member": "at a depth of 2.4 Å (O100, which was bonded to four In)", "note": "In HSE06 these two charges are never the lowest together. In HSE06's charge +4 the passivant has left the vacancy's neighbours, and bonds only to O101 and O54. That charge's energies and levels are those of the open vacancy with the passivant beside it. In HSE06's charge +3 the passivant has left the vacancy's neighbours, and bonds only to O101 and O54. That charge's energies and levels are those of the open vacancy with the passivant beside it. With the passivant: In r²SCAN charge +4 lies 0.36 eV lower, by its relaxation alone, once the defect has moved to a site nearby, which isn't counted here.", "HSE06": 1.6, "HISS": 1.88, "TASK": 0.39}, {"member": "at a depth of 4.7 Å (O83, which was bonded to four In)", "note": "In HSE06 these two charges are never the lowest together. In HSE06's charge +4 the passivant has left the vacancy's neighbours, and bonds only to O54 and O88. That charge's energies and levels are those of the open vacancy with the passivant beside it. In HSE06's charge +3 the passivant has left the vacancy's neighbours, and bonds only to O54 and O88. That charge's energies and levels are those of the open vacancy with the passivant beside it.", "HSE06": 1.54, "HISS": 1.97, "TASK": 0.18, "r²SCAN": 0.67}, {"member": "at a depth of 7.3 Å (O53, which was bonded to four In)", "note": "In HSE06 these two charges are never the lowest together. In HSE06's charge +4 the passivant has left the vacancy's neighbours, and bonds only to O74 and O68. That charge's energies and levels are those of the open vacancy with the passivant beside it. In HSE06's charge +3 the passivant has left the vacancy's neighbours, and bonds only to O74 and O68. That charge's energies and levels are those of the open vacancy with the passivant beside it.", "HSE06": 1.49, "HISS": 1.92, "TASK": 0.29, "r²SCAN": 0.7}]}, {"quantity": "the level +2/0 with the passivant, in eV over the valence edge of bixbyite In₂O₃", "methods_and_checks": ["Plane-wave PAW DFT, with waves that fade out about a cutoff of 510 eV and end at 561, the one k-point (¼, ¼, ¼) and 0.01 eV of Gaussian smearing. The meta-GGA r²SCAN and the screened hybrid HSE06 each relaxed all the atoms, at a fixed lattice. The learned potential PET-MAD proposed the forms. Each defect is in its lowest held charge, and a group such as OH is whole unless a note says otherwise. A layer's band edges are calculated apart, in the same functional on a k-mesh, and lined up by the potential at its inner atoms. They are the bulk material's, and lack a thin layer's confinement, though a monolayer's are those of the lone sheet. A crystal's have r²SCAN's shift from spin–orbit coupling, which nothing else has, and a glass's lie in the tails of its bands. Against 10 measured activation energies of H₂'s reaction with dangling bonds and of the H's loss, with zero-point terms, HSE06 was 0.35 eV off on average (16% of their size). That missed our marks, but beat predicting no change between like cases. The others' mean misses were: HISS 0.36 eV (17%), r²SCAN 0.39 eV (18%). At the Si and Ge of a channel, its barriers counted from H₂ in the gas were on average 0.33 eV too low (21%), and its energies to free an H atom 0.48 eV too high (18%). Some of the measured barriers count from H₂ dissolved in the oxide, which could move that first error by 0.1 eV (6%) either way. Those are all in Si, SiGe, SiC or SiO₂, and no other material's, passivant's or step's energy was checked. r²SCAN's anharmonic X–H stretches were on average 2.6% from 12 measured ones, some of them on free surfaces. That failed our check, as it did no better between like cases than predicting no change. Against 10 measured levels of dangling bonds at Si and SiC under SiO₂, HSE06 was 0.58 eV off on average (28% of the gap). That failed our check, as it did no better between like cases than predicting no change. On Si its +1/0 levels were on average 0.31 eV too low (28%), and its 0/−1 levels 0.13 eV too high (12%). On SiC those of a C adatom over a second-layer C, which may not be the measured centre, were 2.01 eV too high (62%). Against 46 measured levels of main-group defects in bulk crystals, placed in the middle of such stacks' channels, HSE06 gave a value for 43, and was 0.13 eV off on average (7% of the gap). That missed our marks, but beat predicting no change between like cases. Against 24 measured levels of transition metals placed likewise, HSE06 was 0.18 eV off on average (13% of the gap). That passed our check. Against 9 measured levels in insulators, which are less surely assigned, HSE06 gave a value for 7, and was 0.54 eV off on average (8% of the insulator's calculated gap), mostly too low. That missed our marks, but beat predicting no change between like cases. Against 36 measured valence offsets at insulators, HSE06 was 0.73 eV off on average (36% of their size), mostly too low. That missed our marks, but beat predicting no change between like cases. HSE06's isotropic hyperfine couplings were a median of 22% from 9 measured ones. That missed our marks, but beat predicting no change between like cases. On amorphous Al₂O₃ on bixbyite In₂O₃(001): The disorder of so small a cell leaves a built-in field of about 0.5 V/nm in the film, in HSE06, which shifts its levels with depth."], "members": [{"member": "at a depth of 0.0 Å (O172, which was bonded to two In and one Al)", "note": "In HSE06's charge +4 the passivant has left the vacancy's neighbours, and bonds only to O115 and O206. That charge's energies and levels are those of the open vacancy with the passivant beside it. In HSE06's charge +3 the passivant has left the vacancy's neighbours, and bonds only to O115 and O206. That charge's energies and levels are those of the open vacancy with the passivant beside it. With the passivant: In r²SCAN charge +4 lies 2.44 eV lower, by its relaxation alone, once the defect has moved to a site nearby, which isn't counted here.", "HSE06": 3.09, "HISS": 3.65, "TASK": 2.41, "r²SCAN": 2.25}, {"member": "at a depth of 2.4 Å (O100, which was bonded to four In)", "note": "In HSE06's charge +4 the passivant has left the vacancy's neighbours, and bonds only to O101 and O54. That charge's energies and levels are those of the open vacancy with the passivant beside it. In HSE06's charge +3 the passivant has left the vacancy's neighbours, and bonds only to O101 and O54. That charge's energies and levels are those of the open vacancy with the passivant beside it. With the passivant: In r²SCAN charge +4 lies 0.36 eV lower, by its relaxation alone, once the defect has moved to a site nearby, which isn't counted here.", "HSE06": 3.4, "HISS": 4.01, "TASK": 2.62, "r²SCAN": 2.55}], "agreement": {"margin": 0.05, "HISS against HSE06": {"on_each_member's_sign": {"agree": 2, "disagree": 0}, "on_each_pair's_order": {"agree": 1, "disagree": 0}, "mean_difference": 0.585, "mean_absolute_difference_as_percent_of_the_mean_size": 18.0, "mean_absolute_difference_in_changes_between_members_as_percent_of_their_mean_size": 16.1}, "TASK against HSE06": {"on_each_member's_sign": {"agree": 2, "disagree": 0}, "on_each_pair's_order": {"agree": 1, "disagree": 0}, "mean_difference": -0.73, "mean_absolute_difference_as_percent_of_the_mean_size": 22.5, "mean_absolute_difference_in_changes_between_members_as_percent_of_their_mean_size": 32.3}, "r²SCAN against HSE06": {"on_each_member's_sign": {"agree": 2, "disagree": 0}, "on_each_pair's_order": {"agree": 1, "disagree": 0}, "mean_difference": -0.845, "mean_absolute_difference_as_percent_of_the_mean_size": 26.0, "mean_absolute_difference_in_changes_between_members_as_percent_of_their_mean_size": 3.2}}}]}